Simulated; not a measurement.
{"material": "amorphous SiO₂/largely crystalline HfO₂ with an oxide layer of 75% Te and 25% Zr", "family": "dipole layers between amorphous silica and largely crystalline hafnia", "design": {"dopant": "Te", "codopant": "Zr", "share": 25}, "added_cations_1e14_per_cm2": {"Te": 5.44, "Zr": 1.81}, "method": "Learned potentials made this structure. NEP89 quenched the two films, and PET-MAD relaxed them, and then, with every mass set to 25 u, melted the middle of the stack at 5000 K, held it at 3200 K for 4.5 ps, cooled it to 1400 K in 9 ps and then to 100 K, and relaxed it. r²SCAN at 500 eV (PAW, Γ point, dipole correction) then relaxed it for up to 12 steps, towards 0.12 eV/Å. Atoms tagged 0 stayed where the potentials put them, and those tagged 2 moved as one body. The undoped stacks' and crystalline oxides' values were calculated beforehand in the DFT code, with the same PAW files. A threshold shift is the vacuum step of a blank, which is the same stack with a layer of HfO₂, less this stack's.", "check_against_measurements": "This method missed its check: for six elements, differences between mean shifts were 0.32 V off, where 0.25 was allowed and predicting no change gives 0.44. That supports a large change's direction, and not its size. The other quantities are unchecked. No measured shift was compared for Te. No measured shift was compared for Zr.", "limits": "There is no silicon channel, gate metal or fixed charge, and the layer was put at the interface by hand. The potentials have no explicit long-range electrostatics. PET-MAD's energies favour large dipoles more than r²SCAN's do, so it probably exaggerates differences between layers. The slab's free faces can set its gap. The melt's height is fixed by an assumed volume for each oxide, which the added thickness mostly repeats.", "note": "This is one small glass. Its step scatters from glass to glass by 0.6 to 1.2 V, depending on the layer, so only the mean of many is a prediction. A state's shares are as the DFT code divides it among the atoms, and another division would give other shares.", "zero_of_the_shifts": "The blank only adds HfO₂ to HfO₂, which should shift nothing, yet its vacuum step lies 0.26 ± 0.05 V from that of the stack with no layer, for an unknown cause. So the zero of these shifts is unsure by about that much, and those from the blank were mostly more negative than the measured ones.", "threshold_shift_of_all_cells_V": {"mean": -0.697, "standard_error": 0.067, "cells": 126, "mean_from_the_stack_with_no_layer": -0.439}, "r2SCAN": {"vacuum_step_hafnia_less_silica_eV": -1.758, "slab_gap_eV": 3.303, "highest_filled_state_shares": {"O": 0.94, "Si": 0.0, "Hf": 0.06, "Te": 0.0, "Zr": 0.0}, "lowest_empty_state_shares": {"O": 0.44, "Si": 0.01, "Hf": 0.06, "Te": 0.5, "Zr": 0.0}, "threshold_shift_V": 0.166, "largest_force_left_eV_per_angstrom": 0.051, "dopants": {"Te": {"effective_coordination_number": 3.22, "oxygen_bond_angstrom": 1.914, "share_of_its_oxygens_on_Si": 0.18, "share_of_its_oxygens_on_Hf": 0.59}, "Zr": {"effective_coordination_number": 5.47, "oxygen_bond_angstrom": 2.08, "share_of_its_oxygens_on_Si": 0.33, "share_of_its_oxygens_on_Hf": 0.5}}, "Si_O_Si_bridges": 44, "oxygens_on_one_Si": 8, "O_O_bonds": 0}, "structure_from_the_learned_potentials": {"cell_angstrom": [10.5, 10.5, 30.0], "elements": "O O O Si O O Si O O Si Si Si O O Si Si O Si O Si O Si Si Si O O Si O Si O O O Si Si O O Si O O Si O O Si O O O O O O O O O O Si O Si Si O O Si O O O O O O O O Si O O O O O O O Hf Hf Hf Hf Hf Hf O Hf O Hf O O O O Hf O Hf O O O Hf O O Hf O O O O O O Hf Hf O O O O Hf Hf O O O O O O O O O O Hf O O O O O Hf Hf Hf Hf O Hf O Hf O O O O O Hf O O O O O O Te Te O Te Zr O O O O Zr O O O Te Te O Te O", "tags": "100100001000001110111101111100100010100001000010111100110001100001110101211222212111111212221122221122111111212121212111212221212211222212121221111111111111111111111111", "positions_angstrom": [[3.86, 0.13, 14.121], [1.394, 6.51, 7.549], [8.62, 4.161, 5.292], [0.731, 7.026, 11.246], [8.257, 10.079, 8.832], [5.277, 7.773, 5.764], [3.845, 8.242, 6.332], [9.301, 0.424, 6.73], [5.042, 8.342, 10.29], [4.896, 7.31, 9.042], [1.675, 0.043, 8.918], [8.517, 4.153, 8.42], [9.757, 8.275, 7.463], [2.667, 0.768, 7.88], [8.462, 10.008, 10.418], [6.688, 1.577, 11.128], [6.596, 2.418, 12.48], [6.628, 7.547, 6.618], [4.292, 5.953, 9.608], [4.484, 9.091, 14.189], [3.978, 2.108, 10.001], [7.576, 3.353, 13.383], [4.367, 3.67, 6.335], [5.861, 9.22, 11.368], [9.97, 9.631, 10.647], [10.069, 6.103, 11.898], [9.219, 4.774, 11.432], [1.022, 8.401, 12.072], [2.022, 5.938, 6.167], [6.277, 7.185, 8.184], [5.648, 0.315, 11.17], [3.202, 4.806, 6.2], [3.911, 0.792, 6.87], [8.727, 9.536, 7.381], [6.464, 2.467, 9.774], [3.847, 7.892, 7.936], [0.755, 9.938, 11.58], [3.892, 2.138, 5.912], [4.679, 3.568, 7.924], [0.535, 7.675, 8.27], [0.061, 2.708, 6.461], [10.185, 3.509, 11.67], [7.195, 4.681, 5.962], [7.486, 8.92, 6.55], [1.434, 8.998, 8.514], [0.747, 5.16, 5.45], [6.569, 6.781, 17.445], [3.81, 9.864, 6.089], [0.178, 7.121, 9.728], [8.178, 0.963, 11.053], [7.446, 8.939, 11.13], [2.199, 2.402, 12.129], [7.202, 4.192, 7.5], [10.064, 4.243, 6.112], [8.003, 4.674, 12.523], [3.184, 5.309, 10.584], [5.148, 2.332, 8.852], [7.341, 6.294, 5.901], [0.371, 0.977, 8.716], [3.074, 3.039, 10.97], [1.921, 10.479, 10.538], [2.702, 7.331, 5.577], [9.688, 4.899, 7.563], [8.979, 2.593, 8.536], [5.714, 4.137, 5.484], [2.231, 6.398, 11.27], [3.966, 4.308, 11.624], [8.547, 4.797, 9.923], [9.943, 1.676, 7.585], [2.284, 4.099, 9.937], [5.21, 1.019, 7.866], [5.414, 8.84, 12.895], [9.984, 0.832, 24.708], [10.055, 9.716, 21.042], [0.38, 0.463, 12.747], [1.235, 3.225, 22.692], [2.988, 4.642, 23.174], [1.235, 1.979, 24.28], [8.241, 7.224, 24.283], [10.154, 5.634, 19.328], [6.487, 4.643, 23.173], [8.098, 3.085, 20.587], [8.44, 9.784, 19.036], [8.217, 8.549, 20.521], [8.871, 2.579, 13.972], [3.033, 0.292, 19.498], [6.438, 9.517, 21.078], [8.246, 8.473, 22.701], [6.596, 1.852, 21.225], [1.237, 5.752, 22.893], [9.988, 9.888, 23.186], [1.239, 8.474, 22.7], [1.242, 2.899, 20.582], [3.094, 1.669, 20.962], [9.991, 8.52, 24.663], [2.986, 8.522, 24.656], [8.236, 1.977, 24.278], [2.985, 3.275, 24.648], [3.059, 9.3, 20.992], [6.354, 5.333, 19.045], [9.986, 3.273, 24.654], [4.736, 0.504, 22.889], [9.797, 7.172, 20.656], [4.62, 1.388, 18.877], [4.552, 9.206, 18.801], [6.737, 7.155, 20.159], [5.004, 8.25, 20.559], [4.91, 7.897, 17.287], [4.738, 5.756, 22.885], [9.756, 0.985, 17.164], [6.484, 3.273, 24.644], [2.898, 4.321, 20.893], [2.985, 9.89, 23.182], [5.733, 2.343, 17.468], [2.991, 6.079, 24.701], [9.769, 1.92, 20.264], [8.239, 0.5, 22.894], [10.096, 4.345, 21.06], [1.641, 6.622, 19.63], [0.755, 4.167, 14.658], [2.986, 0.834, 24.704], [8.31, 4.888, 19.279], [1.234, 0.502, 22.895], [4.734, 3.23, 22.69], [6.486, 9.891, 23.182], [4.473, 6.604, 19.203], [6.488, 6.08, 24.701], [6.967, 0.998, 16.603], [8.242, 3.225, 22.692], [8.239, 5.753, 22.889], [10.125, 0.316, 19.088], [4.975, 2.712, 20.618], [4.735, 1.98, 24.274], [4.74, 7.226, 24.28], [9.987, 6.078, 24.706], [9.988, 4.64, 23.178], [9.741, 7.403, 18.134], [1.238, 7.225, 24.284], [10.148, 5.185, 17.074], [6.489, 8.522, 24.654], [8.678, 9.029, 16.138], [4.738, 8.478, 22.697], [6.484, 0.833, 24.702], [2.952, 5.188, 19.012], [1.291, 9.548, 19.047], [0.746, 7.582, 15.565], [6.401, 4.316, 17.038], [1.106, 4.148, 19.0], [1.586, 1.704, 14.983], [6.32, 4.458, 20.991], [9.528, 7.188, 16.303], [6.54, 5.507, 15.575], [1.488, 1.516, 19.019], [2.536, 6.629, 15.269], [0.467, 2.455, 13.159], [2.406, 4.882, 16.915], [3.189, 8.097, 14.18], [6.92, 2.808, 18.969], [5.23, 8.966, 15.627], [1.077, 8.281, 20.602], [4.754, 6.13, 15.628], [4.652, 4.007, 18.872], [2.997, 7.484, 16.89], [0.853, 3.776, 16.486], [8.588, 0.42, 15.803], [6.496, 3.868, 14.527], [2.96, 0.728, 15.712], [4.129, 2.116, 16.153]]}, "structure_after_r2SCAN": {"cell_angstrom": [10.5, 10.5, 30.0], "elements": "O O O Si O O Si O O Si Si Si O O Si Si O Si O Si O Si Si Si O O Si O Si O O O Si Si O O Si O O Si O O Si O O O O O O O O O O Si O Si Si O O Si O O O O O O O O Si O O O O O O O Hf Hf Hf Hf Hf Hf O Hf O Hf O O O O Hf O Hf O O O Hf O O Hf O O O O O O Hf Hf O O O O Hf Hf O O O O O O O O O O Hf O O O O O Hf Hf Hf Hf O Hf O Hf O O O O O Hf O O O O O O Te Te O Te Zr O O O O Zr O O O Te Te O Te O", "tags": "100100001000001110111101111100100010100001000010111100110001100001110101211222212111111212221122221122111111212121212111212221212211222212121221111111111111111111111111", "positions_angstrom": [[3.901, 0.014, 13.946], [1.394, 6.51, 7.549], [8.62, 4.161, 5.292], [0.734, 6.987, 11.233], [8.257, 10.079, 8.832], [5.277, 7.773, 5.764], [3.845, 8.242, 6.332], [9.301, 0.424, 6.73], [5.048, 8.324, 10.28], [4.896, 7.31, 9.042], [1.675, 0.043, 8.918], [8.517, 4.153, 8.42], [9.757, 8.275, 7.463], [2.667, 0.768, 7.88], [8.506, 9.974, 10.403], [6.716, 1.517, 11.059], [6.586, 2.34, 12.412], [6.628, 7.547, 6.618], [4.308, 5.941, 9.596], [4.545, 8.996, 14.071], [4.007, 2.084, 10.005], [7.595, 3.231, 13.306], [4.367, 3.67, 6.335], [5.93, 9.166, 11.317], [10.014, 9.611, 10.629], [10.085, 6.046, 11.886], [9.233, 4.728, 11.397], [1.017, 8.354, 12.074], [2.022, 5.938, 6.167], [6.277, 7.185, 8.184], [5.696, 0.248, 11.094], [3.202, 4.806, 6.2], [3.911, 0.792, 6.87], [8.727, 9.536, 7.381], [6.492, 2.44, 9.736], [3.847, 7.892, 7.936], [0.791, 9.894, 11.576], [3.892, 2.138, 5.912], [4.679, 3.568, 7.924], [0.535, 7.675, 8.27], [0.061, 2.708, 6.461], [10.192, 3.451, 11.577], [7.195, 4.681, 5.962], [7.486, 8.92, 6.55], [1.434, 8.998, 8.514], [0.747, 5.16, 5.45], [6.794, 6.654, 17.189], [3.81, 9.864, 6.089], [0.177, 7.104, 9.723], [8.214, 0.922, 11.046], [7.512, 8.878, 11.095], [2.204, 2.361, 12.052], [7.202, 4.192, 7.5], [10.064, 4.243, 6.112], [8.024, 4.584, 12.495], [3.196, 5.296, 10.554], [5.148, 2.332, 8.852], [7.341, 6.294, 5.901], [0.371, 0.977, 8.716], [3.091, 3.03, 10.931], [1.942, 10.454, 10.535], [2.702, 7.331, 5.577], [9.688, 4.899, 7.563], [8.979, 2.593, 8.536], [5.714, 4.137, 5.484], [2.235, 6.367, 11.253], [3.961, 4.292, 11.605], [8.532, 4.807, 9.914], [9.943, 1.676, 7.585], [2.312, 4.084, 9.89], [5.21, 1.019, 7.866], [5.527, 8.741, 12.832], [10.267, 0.579, 24.422], [10.342, 9.498, 20.743], [0.418, 0.394, 12.768], [1.518, 2.972, 22.406], [3.27, 4.39, 22.887], [1.518, 1.727, 23.993], [8.524, 6.972, 23.997], [10.418, 5.432, 19.121], [6.77, 4.391, 22.886], [8.373, 2.845, 20.3], [8.699, 9.623, 18.764], [8.511, 8.335, 20.213], [8.896, 2.463, 13.885], [3.319, 0.085, 19.208], [6.734, 9.282, 20.797], [8.529, 8.221, 22.414], [6.864, 1.616, 20.93], [1.52, 5.5, 22.606], [10.271, 9.636, 22.9], [1.521, 8.221, 22.413], [1.518, 2.661, 20.299], [3.371, 1.437, 20.68], [10.274, 8.268, 24.376], [3.269, 8.27, 24.37], [8.519, 1.725, 23.992], [3.267, 3.022, 24.362], [3.334, 9.086, 20.723], [6.639, 5.15, 18.807], [10.268, 3.021, 24.367], [5.018, 0.251, 22.603], [10.09, 6.954, 20.446], [4.885, 1.203, 18.557], [4.801, 9.016, 18.569], [7.022, 6.949, 19.878], [5.284, 8.039, 20.302], [5.074, 7.693, 17.074], [5.021, 5.504, 22.598], [10.041, 0.702, 16.835], [6.767, 3.021, 24.357], [3.183, 4.089, 20.605], [3.267, 9.638, 22.896], [6.02, 2.199, 17.174], [3.274, 5.827, 24.415], [10.054, 1.699, 19.959], [8.521, 0.248, 22.607], [10.377, 4.102, 20.792], [1.906, 6.399, 19.372], [0.77, 4.049, 14.518], [3.269, 0.581, 24.418], [8.581, 4.669, 19.048], [1.517, 0.249, 22.608], [5.016, 2.978, 22.403], [6.769, 9.639, 22.895], [4.729, 6.402, 18.973], [6.771, 5.828, 24.414], [7.249, 0.843, 16.305], [8.525, 2.972, 22.405], [8.522, 5.501, 22.603], [10.403, 0.097, 18.787], [5.252, 2.489, 20.321], [5.018, 1.727, 23.987], [5.022, 6.974, 23.993], [10.27, 5.826, 24.419], [10.271, 4.387, 22.891], [9.886, 7.254, 17.972], [1.521, 6.973, 23.998], [10.426, 5.078, 16.927], [6.772, 8.27, 24.367], [8.848, 8.819, 15.868], [5.02, 8.226, 22.411], [6.767, 0.581, 24.416], [3.219, 4.97, 18.733], [1.573, 9.337, 18.757], [0.886, 7.427, 15.403], [6.723, 4.212, 16.843], [1.376, 3.937, 18.75], [1.792, 1.716, 14.849], [6.59, 4.219, 20.715], [9.667, 7.017, 16.142], [6.715, 5.403, 15.372], [1.776, 1.315, 18.711], [2.636, 6.493, 15.098], [0.49, 2.413, 13.067], [2.629, 4.603, 16.651], [3.272, 7.979, 14.06], [7.196, 2.583, 18.686], [5.28, 8.9, 15.508], [1.368, 8.073, 20.316], [4.935, 6.007, 15.454], [4.93, 3.812, 18.586], [3.138, 7.242, 16.751], [1.01, 3.595, 16.322], [8.826, 0.204, 15.499], [6.515, 3.721, 14.445], [3.127, 0.686, 15.556], [4.384, 1.999, 15.886]]}, "run_times": ["melt and quench of 2 cells with the learned potential PET-MAD, 64 runs (168 atoms): 2,189 to 7,628 s each on 4 vCPUs (AMD EPYC, Intel Xeon).", "r²SCAN relaxation, 128 runs (168 atoms): 124 to 956 s each on 16 vCPUs (AMD EPYC, Intel Xeon).", "HSE06 single point, 3 runs (168 atoms): 392 to 545 s each on 16 vCPUs (AMD EPYC)."]}